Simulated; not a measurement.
{"formula": "YRuIn2", "space_group": "Cmcm", "property": "Mössbauer parameters", "of": {"nucleus": "99Ru"}, "method": {"name": "r²SCAN", "program": "dft", "known_error": "In our tests its isomer shifts missed 11 measured ones by 0.06 mm/s on average, of a range of 1.9."}, "notes": ["The parameters are for atoms at rest. Velocities are for the γ ray of 89.4 keV. The coupling is eQVzz, for the excited level's tabulated quadrupole moment Q of +231 mb (Stone, IAEA, INDC(NDS)-0833, 2021).", "The isomer shift is against Ru metal, from the density at the nucleus by a straight line that is fitted to the measured shifts of 11 sites. Four of those are complex ions, which we calculated in salts of our own choice. We haven't compared this nucleus's calculated couplings with measured ones.", "Spin–orbit coupling is left out, which can move the gradients at and beside In. In our tests it moved some heavy elements' by next to nothing, and Bi's in Bi₂Se₃ by over half."], "values": {"sites": {"Ru": {"isomer_shift_mm_per_s": -0.36, "quadrupole_coupling_mm_per_s": -0.55, "Vzz_1e21_V_per_m2": -7.1, "asymmetry": 0.54, "Vzz_axis": "along c"}}}, "structure": {"cell": {"a": 4.042, "b": 10.077, "c": 8.545}, "sites": [["Y", "4c", 0, 0.0701, 0.25], ["Ru", "4c", 0, 0.7798, 0.25], ["In", "8f", 0, 0.3538, 0.046]], "relaxed_in": "r²SCAN", "starting_structure": "a calculated one from the Alexandria database"}, "ground_state": {"method": "r²SCAN", "program": "dft", "energy_above_hull_meV_per_atom": 29, "magnetic_order": "none"}, "notes_on_the_results": {"notes": ["By Löwdin's projections, Ru's d orbitals hold 7.66 electrons, and dxy + dx²−y² − (dxz + dyz)/2 − dz² is +0.07, with z along the axis of Vzz. These counts move charge from anions to cations, so they compare only between sites with like neighbours, and to about 0.03 electron. A positive imbalance makes Vzz more positive, but uneven p orbitals, which aren't counted, often outweigh it."]}, "run_times": {"this_property": ["r²SCAN single point with electric field gradients, 2 runs (8 atoms): 12 s (1,152 k-points) and 21 s (2,240 k-points) on 16 vCPUs (AMD EPYC).", "r²SCAN single point (8 atoms, 576 k-points): 35 s on 4 vCPUs (AMD EPYC).", "Together these used 11 vCPU-minutes."]}}